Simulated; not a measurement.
{"material": "amorphous SiO₂/largely crystalline HfO₂ with an oxide layer of 50% Ce and 50% Yb, at 3.6×10¹⁴ cations/cm²", "family": "thinner and thicker dipole layers between amorphous silica and largely crystalline hafnia", "design": {"dopant": "Ce", "codopant": "Yb", "share": 50, "cations": 4}, "added_cations_1e14_per_cm2": {"Ce": 1.81, "Yb": 1.81}, "method": "Learned potentials made this structure. NEP89 quenched the two films, and PET-MAD relaxed them, and then, with every mass set to 25 u, melted the middle of the stack at 5000 K, held it at 3200 K for 4.5 ps, cooled it to 1400 K in 9 ps and then to 100 K, and relaxed it. r²SCAN in VASP at 420 eV (PAW, Γ point, dipole correction) then relaxed it for up to 12 steps, towards 0.12 eV/Å. Atoms tagged 0 stayed where the potentials put them, and those tagged 2 moved as one body. A threshold shift is the vacuum step of a blank, which is the same stack with a layer of HfO₂, less this stack's. The learned potential is poor for open 4f shells, so it melted Lu in place of Yb, and only the DFT relaxation tells the two apart. There Yb is trivalent, with its 4f electrons held in the core, so their levels are left out of the gap. Our DFT code has no PAW file of Eu, Gd or Yb with 4f in the core, so VASP calculated these cells. The undoped ones are our DFT code's. The blank's layer has as many cations as this one. What HSE06 adds to the blank is taken from a blank with eight. No cell was tested for whether bonds still join the silica to the hafnia.", "check_against_measurements": "At this dose the method failed its check. With La, Al and Y, mean shifts from the blank were 0.165 V off, where predicting no shift gives 0.166, though the three came out in the measured order. From the stack with no layer, which wasn't the check's zero, they were 0.05 V off. The measured values were interpolated or scaled from other doses, and the other elements and quantities are unchecked at this one. No measured shift was compared for Ce. No measured shift was compared for Yb.", "limits": "There is no silicon channel, gate metal or fixed charge, and the layer was put at the interface by hand. The potentials have no explicit long-range electrostatics. PET-MAD's energies favour large dipoles more than r²SCAN's do, so it probably exaggerates differences between layers. The slab's free faces can set its gap. The melt's height is fixed by an assumed volume for each oxide, which the added thickness mostly repeats.", "note": "This is one small glass. Its step scatters from glass to glass by 0.6 to 1.2 V, depending on the layer, so only the mean of many is a prediction. A state's shares are of its weight inside VASP's PAW spheres, and another division would give other shares.", "zero_of_the_shifts": "The blank only adds HfO₂ to HfO₂, which should shift nothing, yet its vacuum step lies 0.21 ± 0.05 V from that of the stack with no layer, for an unknown cause. So the zero of these shifts is unsure by about that much, and those from the blank were mostly more negative than the measured ones.", "threshold_shift_of_all_cells_V": {"mean": -0.228, "standard_error": 0.074, "cells": 122, "mean_from_the_stack_with_no_layer": -0.015}, "r2SCAN": {"vacuum_step_hafnia_less_silica_eV": 0.432, "slab_gap_eV": 0.51, "highest_filled_state_shares": {"O": 0.95, "Si": 0.0, "Hf": 0.05, "Ce": 0.0, "Yb": 0.0}, "lowest_empty_state_shares": {"O": 0.01, "Si": 0.0, "Hf": 0.0, "Ce": 0.99, "Yb": 0.0}, "threshold_shift_V": -2.423, "largest_force_left_eV_per_angstrom": 0.104, "dopants": {"Ce": {"effective_coordination_number": 5.86, "oxygen_bond_angstrom": 2.295, "share_of_its_oxygens_on_Si": 0.75, "share_of_its_oxygens_on_Hf": 0.5}, "Yb": {"effective_coordination_number": 4.72, "oxygen_bond_angstrom": 2.19, "share_of_its_oxygens_on_Si": 0.89, "share_of_its_oxygens_on_Hf": 0.44}}, "Si_O_Si_bridges": 39, "oxygens_on_one_Si": 17, "O_O_bonds": 0}, "structure_from_the_learned_potentials": {"cell_angstrom": [10.5, 10.5, 27.0], "elements": "O O O Si O Si O Si O O O Si Si O Si O Si O O Si O O O Si Si O O O Si Si O Si O Si O Si O Si O Si O O Si O Si O O O O Si O O O O O O O O O O Si O Si O Si O O O O O Si O Hf Hf O Hf O O O O O O Hf O Hf Hf O Hf O Hf O O O O O Hf Hf Hf O O Hf O Hf O O O O Hf Hf O O O Hf O O O Hf O O Hf O O O Hf O O O O O O Hf O Hf O O O Hf O O Hf O O Hf O Ce Ce O Yb O O O O O O Yb", "tags": "11101001101000111110100100000011100101010110010010110101001111001000111022211212212212111122111211121212112121212212112221222121211121221212122111111111111", "positions_angstrom": [[2.695, 5.683, 9.751], [4.68, 3.878, 10.495], [4.524, 0.588, 9.65], [3.048, 6.274, 8.276], [6.128, 8.789, 9.691], [3.704, 4.766, 5.811], [3.866, 1.414, 7.321], [3.412, 0.034, 10.677], [3.028, 0.572, 12.103], [5.513, 8.206, 5.196], [2.823, 7.042, 12.365], [8.765, 9.824, 6.129], [5.03, 0.634, 8.138], [2.208, 0.648, 5.372], [3.262, 6.95, 15.62], [6.102, 7.886, 12.311], [5.721, 7.444, 8.836], [8.722, 8.576, 13.918], [8.371, 1.432, 9.676], [8.962, 6.721, 6.32], [5.881, 10.431, 11.942], [8.94, 5.704, 7.6], [10.147, 10.12, 5.284], [5.63, 8.958, 11.266], [7.987, 1.631, 8.115], [7.657, 6.452, 5.349], [0.04, 3.918, 8.757], [5.44, 9.821, 7.246], [5.764, 9.775, 5.64], [8.961, 4.293, 8.396], [8.712, 5.227, 17.349], [8.766, 10.143, 13.497], [2.093, 10.48, 9.687], [3.611, 1.467, 5.721], [2.461, 5.691, 5.208], [5.805, 0.665, 13.412], [8.666, 0.412, 7.318], [7.727, 5.912, 10.552], [1.766, 6.825, 7.455], [1.289, 9.396, 8.903], [6.324, 6.992, 7.393], [8.083, 4.51, 9.726], [3.161, 4.288, 10.579], [6.371, 1.542, 8.188], [6.106, 6.777, 5.788], [9.007, 0.08, 11.929], [8.414, 3.063, 7.466], [5.112, 5.533, 5.385], [3.965, 9.01, 11.049], [1.471, 6.856, 5.846], [6.3, 6.319, 9.853], [0.732, 8.177, 9.636], [4.819, 0.511, 5.044], [2.684, 4.543, 12.132], [8.879, 8.308, 6.725], [4.923, 5.29, 13.167], [3.632, 4.993, 7.431], [3.628, 3.132, 5.398], [9.672, 0.449, 14.555], [8.968, 6.928, 10.608], [8.971, 1.538, 11.177], [5.372, 2.171, 13.261], [1.202, 9.896, 5.791], [1.726, 8.403, 5.311], [3.35, 5.682, 13.077], [1.096, 9.805, 7.395], [4.09, 7.516, 8.474], [7.354, 10.024, 5.312], [2.611, 5.791, 14.57], [2.101, 3.185, 10.068], [0.521, 3.44, 10.267], [10.402, 6.494, 5.578], [4.099, 9.343, 21.522], [9.356, 9.338, 21.534], [5.246, 0.59, 21.956], [2.469, 9.272, 17.794], [1.353, 7.666, 18.336], [0.319, 2.338, 20.137], [7.27, 9.645, 16.168], [5.571, 5.842, 20.137], [5.242, 4.092, 21.951], [8.225, 2.686, 12.068], [4.095, 5.839, 21.521], [8.102, 2.338, 19.951], [1.441, 4.104, 15.619], [1.437, 0.59, 20.419], [6.231, 4.35, 18.174], [10.364, 7.647, 14.865], [3.137, 3.376, 14.946], [7.389, 4.03, 16.472], [0.322, 9.339, 20.139], [8.097, 5.841, 19.95], [1.344, 0.434, 18.335], [1.994, 0.098, 14.504], [6.583, 2.067, 16.137], [1.431, 7.588, 20.415], [5.49, 6.154, 17.769], [0.133, 2.047, 17.824], [6.801, 7.634, 18.316], [2.805, 0.594, 21.894], [9.222, 4.283, 13.142], [10.499, 7.584, 21.949], [5.445, 10.324, 16.879], [5.241, 7.59, 21.952], [0.186, 3.637, 14.231], [6.648, 0.236, 18.344], [8.06, 0.59, 21.912], [3.12, 1.47, 15.276], [4.096, 2.339, 21.524], [3.615, 0.659, 17.004], [2.844, 5.836, 19.932], [9.323, 0.358, 17.543], [1.433, 4.088, 20.417], [2.85, 9.35, 19.934], [7.337, 0.425, 13.927], [5.577, 9.343, 20.142], [8.276, 1.033, 15.909], [9.916, 6.215, 13.477], [2.802, 4.091, 21.89], [9.353, 2.335, 21.534], [0.316, 5.837, 20.134], [0.532, 5.967, 15.971], [8.056, 7.59, 21.907], [6.687, 4.09, 20.433], [10.498, 4.087, 21.951], [6.316, 5.864, 16.029], [2.849, 2.337, 19.933], [3.638, 6.135, 16.947], [2.802, 7.592, 21.884], [4.382, 8.747, 17.48], [8.227, 9.124, 17.855], [2.126, 8.164, 15.773], [9.351, 5.836, 21.533], [7.717, 4.396, 14.437], [8.055, 4.089, 21.907], [8.105, 9.347, 19.951], [10.342, 6.047, 17.831], [0.003, 0.587, 21.954], [1.369, 2.153, 16.3], [6.691, 0.591, 20.436], [7.467, 5.38, 12.076], [5.576, 2.34, 20.143], [6.686, 7.591, 20.434], [0.8, 8.403, 13.216], [2.921, 9.146, 13.434], [0.458, 6.892, 11.545], [10.484, 2.034, 10.864], [6.009, 3.696, 12.077], [0.79, 4.124, 18.011], [4.795, 0.077, 14.602], [9.54, 7.917, 16.853], [0.011, 4.589, 11.332], [4.439, 7.585, 14.694], [9.118, 2.747, 16.619], [6.419, 6.578, 13.939]]}, "structure_after_r2SCAN": {"cell_angstrom": [10.5, 10.5, 27.0], "elements": "O O O Si O Si O Si O O O Si Si O Si O Si O O Si O O O Si Si O O O Si Si O Si O Si O Si O Si O Si O O Si O Si O O O O Si O O O O O O O O O O Si O Si O Si O O O O O Si O Hf Hf O Hf O O O O O O Hf O Hf Hf O Hf O Hf O O O O O Hf Hf Hf O O Hf O Hf O O O O Hf Hf O O O Hf O O O Hf O O Hf O O O Hf O O O O O O Hf O Hf O O O Hf O O Hf O O Hf O Ce Ce O Yb O O O O O O Yb", "tags": "11101001101000111110100100000011100101010110010010110101001111001000111022211212212212111122111211121212112121212212112221222121211121221212122111111111111", "positions_angstrom": [[2.693, 5.668, 9.739], [4.724, 3.896, 10.456], [4.495, 0.65, 9.637], [3.048, 6.274, 8.276], [6.066, 8.837, 9.647], [3.704, 4.766, 5.811], [3.866, 1.414, 7.321], [3.357, 0.162, 10.666], [3.026, 0.701, 12.104], [5.513, 8.206, 5.196], [2.842, 7.062, 12.268], [8.765, 9.824, 6.129], [5.03, 0.634, 8.138], [2.208, 0.648, 5.372], [3.245, 6.97, 15.523], [5.958, 7.928, 12.241], [5.719, 7.459, 8.825], [8.547, 8.37, 13.724], [8.368, 1.43, 9.67], [8.962, 6.721, 6.32], [5.832, 10.475, 11.865], [8.94, 5.704, 7.6], [10.147, 10.12, 5.284], [5.527, 9.016, 11.202], [7.987, 1.631, 8.115], [7.657, 6.452, 5.349], [0.04, 3.918, 8.757], [5.44, 9.821, 7.246], [5.764, 9.775, 5.64], [8.961, 4.293, 8.396], [8.712, 5.135, 17.157], [8.695, 9.96, 13.381], [2.034, 10.611, 9.677], [3.611, 1.467, 5.721], [2.461, 5.691, 5.208], [5.807, 0.708, 13.334], [8.666, 0.412, 7.318], [7.785, 5.952, 10.517], [1.766, 6.825, 7.455], [1.287, 9.471, 8.921], [6.324, 6.992, 7.393], [8.078, 4.514, 9.725], [3.197, 4.274, 10.549], [6.371, 1.542, 8.188], [6.106, 6.777, 5.788], [9.01, 0.021, 11.86], [8.414, 3.063, 7.466], [5.112, 5.533, 5.385], [3.864, 9.104, 10.983], [1.471, 6.856, 5.846], [6.352, 6.369, 9.842], [0.838, 8.212, 9.669], [4.819, 0.511, 5.044], [2.724, 4.548, 12.097], [8.879, 8.308, 6.725], [4.976, 5.362, 13.086], [3.632, 4.993, 7.431], [3.628, 3.132, 5.398], [9.662, 0.06, 14.525], [9.052, 6.933, 10.507], [9.004, 1.504, 11.156], [5.45, 2.23, 13.181], [1.202, 9.896, 5.791], [1.726, 8.403, 5.311], [3.398, 5.714, 13.003], [1.096, 9.805, 7.395], [4.09, 7.516, 8.474], [7.354, 10.024, 5.312], [2.612, 5.81, 14.464], [2.135, 3.167, 10.04], [0.549, 3.405, 10.244], [10.402, 6.494, 5.578], [4.071, 9.326, 21.336], [9.328, 9.321, 21.348], [5.218, 0.573, 21.77], [2.435, 9.268, 17.653], [1.312, 7.67, 18.166], [0.292, 2.321, 19.951], [7.229, 9.598, 16.016], [5.543, 5.825, 19.951], [5.214, 4.076, 21.765], [8.306, 2.671, 12.058], [4.067, 5.823, 21.335], [8.074, 2.321, 19.765], [1.494, 4.157, 15.613], [1.409, 0.573, 20.233], [6.221, 4.307, 18.006], [10.353, 7.652, 14.801], [3.228, 3.438, 15.025], [7.361, 3.964, 16.314], [0.294, 9.323, 19.952], [8.069, 5.825, 19.764], [1.309, 0.424, 18.15], [2.017, 0.071, 14.498], [6.573, 1.978, 15.996], [1.404, 7.572, 20.229], [5.48, 6.108, 17.618], [0.094, 2.013, 17.666], [6.764, 7.606, 18.142], [2.778, 0.578, 21.708], [9.294, 4.281, 13.11], [10.471, 7.568, 21.763], [5.424, 10.326, 16.72], [5.213, 7.574, 21.766], [0.26, 3.679, 14.188], [6.637, 0.189, 18.179], [8.032, 0.574, 21.726], [3.108, 1.525, 15.233], [4.068, 2.323, 21.338], [3.636, 0.706, 16.917], [2.817, 5.82, 19.746], [9.288, 0.321, 17.407], [1.405, 4.071, 20.23], [2.823, 9.334, 19.748], [7.352, 0.391, 13.803], [5.549, 9.326, 19.956], [8.278, 0.966, 15.761], [9.989, 6.2, 13.403], [2.774, 4.074, 21.704], [9.326, 2.319, 21.347], [0.289, 5.82, 19.947], [0.522, 5.996, 15.865], [8.028, 7.574, 21.721], [6.659, 4.074, 20.247], [10.471, 4.07, 21.765], [6.313, 5.827, 15.886], [2.821, 2.321, 19.747], [3.615, 6.116, 16.826], [2.775, 7.575, 21.698], [4.324, 8.747, 17.276], [8.172, 9.106, 17.707], [2.067, 8.151, 15.635], [9.323, 5.819, 21.346], [7.729, 4.332, 14.313], [8.028, 4.072, 21.721], [8.078, 9.331, 19.765], [10.275, 6.028, 17.707], [-0.025, 0.57, 21.768], [1.356, 2.163, 16.166], [6.663, 0.574, 20.25], [7.538, 5.463, 12.052], [5.548, 2.323, 19.957], [6.658, 7.574, 20.248], [0.775, 8.4, 13.12], [2.915, 9.173, 13.382], [0.527, 6.873, 11.52], [10.52, 1.982, 10.812], [6.085, 3.776, 12.043], [0.777, 4.126, 17.825], [4.787, 0.114, 14.5], [9.473, 7.871, 16.709], [0.05, 4.553, 11.308], [4.419, 7.628, 14.606], [9.103, 2.676, 16.424], [6.492, 6.689, 13.86]]}, "run_times": ["melt and quench of 2 cells with the learned potential PET-MAD, 64 runs (155 atoms): 1,972 to 4,486 s each on 4 vCPUs (AMD EPYC, Intel Xeon).", "r²SCAN relaxation in VASP, 128 runs (155 atoms): 1,279 to 12,850 s each on 16 vCPUs (AMD EPYC, Intel Xeon).", "HSE06 single point in VASP, 4 runs (155 atoms): 1,274 to 2,523 s each on 16 vCPUs (AMD EPYC, Intel Xeon)."]}